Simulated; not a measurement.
{"material": "amorphous Ge₂₅Sb₁₆Se₅₉", "family": "infrared chalcogenide glasses", "design": {"base": "Se", "second": "Sb", "second_percent": 16, "third": "Ge", "third_percent": 25, "fourth": null, "fourth_percent": 0}, "nominal_atomic_percent": {"Ge": 25.0, "Sb": 16.0, "Se": 59.0}, "method": "One cell of this glass, which learned potentials quenched from the melt and DFT then relaxed. One cell's values scatter about the glass's. The melts were cooled under a load, which was chosen to bring six trial glasses near their measured densities. So fast a quench leaves more disorder than a real glass has, and the composition may really crystallise or unmix. VASP then calculated the cells in r²SCAN+rVV10 at one k-point, without spin. A cell counts as relaxed if no force is over 0.15 eV/Å. A learned potential proposes how the ions follow a strain or a field, and directions in which it slides are pinned. That can leave one cell's modulus a fifth too high. The moduli are Voigt's averages, an upper bound. Neighbours are counted within 0.4 Å of the sum of their covalent radii but not across four-membered rings, and their means are over the atoms. The mean bond length averages each kind of bond's median. The formation energy is from the elements' crystals and molecules, whose runs had their own cutoff and k-meshes, with no correction. The electrons' responses are plain r²SCAN's. The spectrum is of independent electrons on a finer mesh, with the empty bands raised by HSE06's shift. Tauc's line is fitted where α is 100,000 to 400,000 per cm. The index is at 1550 nm, from that spectrum alone. The index leaves out the defects' absorption, below the Tauc gap or under 0.25 eV in r²SCAN. A nearly gapless cell's index can be a fifth from the others'.", "check_against_measurements": {"summary": "Against measurements on chalcogenide films and glasses, this method's mean error, and its root-mean-square error in a change, were: density 3% low and 4% (32 cases, and 1 with no value); Young's modulus 14% low and 20% (32 cases); index 7% high and 11% (18 cases); dielectric constant κ 4% high and 24% (8 cases, and 2 with no value); Tauc gap 22% low and 29% (27 cases). Over amorphous materials of all sorts, they were 1% high and 2% for 50 bond lengths, and 1% high and 13% for 53 coordination numbers. Between like materials the Tauc gap did no better than predicting no change. There were too few cases to judge dielectric constant κ. No formation energy or thermal conductivity was compared.", "properties": {"density": {"bar": "met", "least_change_taken_as_resolved": "10%"}, "Young's modulus": {"bar": "missed, with an error in a change of 20%, against a bar of 13% and 44% for predicting no change", "least_change_taken_as_resolved": "22%"}, "refractive index": {"bar": "missed, with an error in a change of 11%, against a bar of 3.5% and 22% for predicting no change", "least_change_taken_as_resolved": "13%"}, "mean bond length": {"bar": "missed, with an error in a change of 2.7% among films, against a bar of 2% and 22% for predicting no change", "least_change_taken_as_resolved": "4%"}, "mean coordination number": {"bar": "missed, with an error in a change of 13% (15% among films), against a bar of 10% and 69% for predicting no change", "least_change_taken_as_resolved": "17%"}}, "failed": {"Tauc gap, between like materials": "an error in a change of 29%, against a bar of 9% and 24% for predicting no change"}}, "atoms_in_the_cell": {"Ge": 25, "Sb": 16, "Se": 59}, "density_g_per_cm3": 4.765, "youngs_modulus_gpa": 20.236, "mean_coordination": 2.74, "mean_bond_length_angstrom": 2.505, "formation_energy_ev_per_atom": -0.189, "bulk_modulus_gpa": 15.393, "shear_modulus_gpa": 7.899, "failures": [], "structure_from_the_learned_potential": {"cubic_cell_side_angstrom": 14.304, "positions_angstrom": {"Ge": [[13.927, 0.243, 7.628], [3.024, 3.059, 5.699], [4.096, 1.072, 8.86], [7.442, 10.666, 7.483], [3.367, 11.872, 0.162], [9.684, 4.374, 6.67], [1.401, 8.841, 7.985], [14.218, 6.996, 12.351], [0.209, 3.935, 0.55], [7.979, 3.234, 13.241], [4.134, 3.689, 11.216], [5.976, 0.265, 0.05], [13.121, 0.671, 14.103], [13.29, 7.158, 1.591], [9.865, 12.031, 4.043], [13.379, 6.775, 7.34], [10.711, 9.497, 1.453], [0.335, 2.166, 3.953], [14.154, 11.322, 1.019], [2.842, 11.939, 3.455], [3.151, 4.875, 2.484], [2.981, 6.977, 10.75], [7.656, 11.725, 1.405], [10.44, 2.12, 8.961], [10.712, 12.442, 7.757]], "Sb": [[2.746, 12.563, 6.892], [7.531, 5.194, 10.375], [10.541, 7.388, 4.714], [14.046, 10.944, 4.991], [11.131, 13.977, 11.491], [3.575, 6.892, 5.605], [9.232, 7.591, 13.139], [6.37, 3.094, 2.402], [5.621, 10.111, 4.781], [10.133, 0.938, 1.682], [8.238, 0.902, 5.603], [1.997, 13.476, 10.661], [12.157, 5.5, 9.43], [9.621, 9.668, 10.114], [1.808, 8.189, 14.12], [6.527, 10.139, 13.792]], "Se": [[12.931, 5.487, 13.822], [4.307, 13.038, 9.458], [2.927, 2.561, 3.309], [2.379, 13.445, 1.584], [7.577, 7.7, 11.092], [9.169, 14.264, 8.018], [1.91, 1.59, 9.676], [2.336, 4.98, 0.253], [7.807, 2.996, 7.161], [7.469, 11.159, 9.766], [11.703, 10.352, 3.671], [0.814, 1.899, 13.79], [6.621, 8.588, 6.676], [4.819, 2.264, 0.436], [4.511, 10.122, 1.284], [12.855, 6.266, 5.086], [4.494, 5.657, 9.548], [7.891, 0.811, 13.027], [2.383, 9.214, 10.081], [12.336, 13.128, 6.214], [8.534, 3.89, 1.16], [1.514, 10.795, 13.323], [5.414, 5.496, 2.272], [5.743, 2.198, 10.041], [6.122, 4.651, 12.584], [1.127, 5.477, 10.97], [7.388, 7.984, 0.61], [11.646, 3.101, 7.029], [8.006, 10.307, 3.371], [4.209, 1.08, 6.441], [1.108, 13.292, 4.821], [9.121, 5.211, 4.566], [11.58, 11.64, 9.812], [4.718, 4.645, 6.061], [1.171, 10.078, 2.845], [11.315, 1.862, 13.23], [9.581, 4.257, 11.797], [9.945, 12.541, 1.34], [2.63, 9.963, 6.246], [12.602, 1.01, 9.708], [12.29, 7.662, 10.976], [13.22, 13.03, 12.711], [6.398, 13.63, 2.204], [9.869, 6.23, 8.242], [13.559, 4.021, 2.672], [6.099, 12.21, 6.247], [4.77, 13.051, 12.92], [9.701, 10.543, 6.688], [0.793, 3.379, 6.225], [10.336, 1.475, 4.304], [12.649, 0.202, 2.066], [10.799, 6.993, 2.099], [13.357, 9.167, 7.717], [3.959, 7.639, 12.802], [9.607, 10.179, 12.658], [12.828, 9.244, 0.132], [1.581, 6.491, 7.468], [0.662, 12.35, 8.624], [1.931, 6.466, 3.684]]}}, "structure_relaxed_by_dft": {"cubic_cell_side_angstrom": 14.318, "positions_angstrom": {"Ge": [[13.942, 14.289, 7.652], [2.862, 3.297, 6.185], [4.037, 0.935, 8.697], [7.034, 10.55, 7.541], [3.529, 12.049, 0.414], [9.503, 4.021, 6.328], [1.28, 8.649, 8.127], [0.077, 7.6, 12.501], [0.341, 4.292, 0.647], [7.895, 3.304, 13.097], [3.95, 3.475, 11.159], [6.094, 0.441, 0.065], [13.304, 0.996, 14.052], [13.351, 7.49, 1.72], [9.715, 11.916, 4.445], [13.097, 6.913, 7.497], [10.645, 9.771, 1.508], [0.828, 2.125, 3.602], [14.301, 11.513, 1.111], [2.567, 12.263, 3.757], [3.35, 5.212, 2.748], [3.05, 6.953, 10.926], [7.972, 11.881, 1.299], [10.202, 1.957, 8.899], [10.52, 12.298, 7.848]], "Sb": [[3.376, 12.395, 6.649], [7.213, 5.143, 10.17], [10.401, 7.281, 4.608], [14.033, 10.859, 5.216], [11.189, 14.072, 11.67], [3.962, 7.14, 5.986], [9.079, 7.379, 12.987], [6.53, 3.422, 2.42], [6.532, 7.586, 4.887], [10.188, 0.832, 1.555], [8.291, 0.401, 5.352], [1.895, 13.395, 10.591], [11.567, 5.483, 9.219], [9.364, 9.459, 9.975], [2.178, 8.173, 0.08], [6.606, 10.319, 13.855]], "Se": [[13.134, 5.911, 13.974], [4.272, 12.925, 9.319], [3.396, 3.009, 3.672], [2.523, 13.695, 1.771], [7.315, 7.636, 11.022], [8.937, 14.087, 7.905], [1.859, 1.514, 9.516], [2.551, 5.211, 0.471], [7.569, 2.652, 6.565], [7.217, 11.217, 9.753], [11.638, 10.484, 3.719], [0.94, 2.287, 13.783], [6.728, 8.218, 7.497], [4.914, 2.399, 0.564], [4.83, 10.455, 1.539], [12.892, 6.745, 5.132], [4.287, 5.47, 9.53], [7.842, 0.93, 12.831], [2.619, 9.12, 10.004], [12.165, 12.981, 6.336], [8.609, 4.021, 0.912], [1.768, 10.872, 13.574], [5.564, 5.801, 2.073], [5.646, 2.089, 9.911], [5.961, 4.583, 12.475], [1.194, 5.649, 11.434], [7.462, 8.167, 0.64], [11.442, 2.855, 6.96], [8.071, 10.511, 3.267], [4.168, 0.929, 6.341], [0.587, 13.299, 4.852], [9.634, 4.803, 4.119], [11.249, 11.514, 9.914], [5.812, 5.277, 5.821], [1.249, 10.246, 2.982], [11.414, 2.047, 13.14], [9.403, 4.24, 11.563], [10.204, 12.604, 0.791], [2.282, 9.782, 6.254], [12.372, 0.964, 9.661], [11.344, 7.452, 10.817], [13.491, 13.334, 12.677], [6.831, 13.859, 2.13], [9.386, 5.958, 7.786], [13.91, 4.162, 2.831], [5.805, 11.688, 5.87], [4.81, 13.232, 13.065], [9.404, 10.508, 6.631], [0.506, 2.798, 5.956], [10.421, 1.199, 4.201], [12.769, 0.479, 1.966], [10.824, 7.183, 2.015], [13.294, 9.203, 8.256], [4.202, 7.788, 12.848], [9.519, 9.946, 12.532], [12.901, 9.545, 0.264], [1.104, 6.326, 7.682], [0.49, 12.225, 8.835], [2.293, 6.874, 3.955]]}}, "run_times": ["melt and quench on a learned NEP in LAMMPS, and an anneal on PET-MAD-S 1.6, 6 runs (100 atoms): 835 to 987 s each on 4 vCPUs (AMD EPYC, Intel Xeon).", "r²SCAN+rVV10 relaxation in VASP, 6 runs (100 atoms): 847 to 1,457 s each on 16 vCPUs (AMD EPYC, Intel Xeon).", "r²SCAN response to a field in VASP, with no result: 80 s on 16 vCPUs (AMD EPYC).", "r²SCAN+rVV10 elastic constants in VASP, 6 runs (100 atoms): 608 to 1,403 s each on 16 vCPUs (AMD EPYC, Intel Xeon).", "HSE06 levels in VASP, 4 runs (100 atoms): 150 to 222 s each on 16 vCPUs (Intel Xeon).", "r²SCAN optical spectrum in VASP, 4 runs (100 atoms): 374 to 607 s each on 16 vCPUs (AMD EPYC, Intel Xeon).", "r²SCAN response to a field in VASP, 3 runs (100 atoms): 1,102 to 2,375 s each on 16 vCPUs (AMD EPYC, Intel Xeon).", "r²SCAN+rVV10 force constants in VASP, 3 runs (100 atoms): 391 to 845 s each on 16 vCPUs (AMD EPYC, Intel Xeon)."]}